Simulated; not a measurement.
{"formula": "K5V3O10", "space_group": "P4_12_12", "property": "orbital make-up of the electronic states", "method": {"name": "r²SCAN, with Löwdin's projections of the states", "program": "our DFT code", "known_error": "In our tests on 61 crystals, our DFT code and VASP agreed within 0.05 eV on a centre and 1 point on a share nine times in ten, but another choice of orbitals often changes a share by 10 to 60% of itself, and typically moves a centre by 0.1 eV, or by 0.3 for an early metal's d and 0.7 for a metal's p."}, "notes": ["Our DFT code projects the states on free atoms' orbitals, made orthogonal by Löwdin's method, and our own script averages over energy, so counts and shares are approximate.", "A shell's centre is the mean energy of the middle 80% of its filled states, over all its element's atoms, and its marks are the means around their 10% and 90% points. Its count includes its share of the bonds, so a formally empty shell has one too.", "What a shell has below the lowest energy that is counted, as in the 2s bands of N, O and F, is left out, so its count can be short.", "Energies are from the valence-band top, and states are counted down to −12 eV, or −17 for K 3p. A shell may have gaps between its marks, so its centre is a mean and needn't be a level. Weight in a distant band can pull a mark far out, and the centre too.", "The shares of the highest filled and the lowest empty state are means over any states that are degenerate with them. Those within 0.3 eV can differ, since a flatter band nearby can outweigh that state.", "The rest of the states lies in shells that aren't named, such as most elements' outer s, or in no orbital, as between the atoms. Most metals' empty p shells aren't projected on, so their neighbours' counts and shares take in part of that weight.", "The remaining notes are on the crystal's structure and ground state.", "In a chromate or an alkali metal's vanadate, the gap in r²SCAN can be too wide, as four were by 15 to 23% in our tests."], "structure": {"cell": {"a": 8.143, "c": 18.735}, "sites": [["K", "4a", 0.2352, 0.2352, 0], ["K", "8b", 0.0023, 0.9722, 0.1111], ["K", "8b", 0.013, 0.4785, 0.3659], ["V", "4a", 0.6908, 0.6908, 0], ["V", "8b", 0.2286, 0.2366, 0.7671], ["O", "8b", 0.0229, 0.2196, 0.2636], ["O", "8b", 0.0608, 0.3362, 0.7382], ["O", "8b", 0.0955, 0.8166, 0.5131], ["O", "8b", 0.2162, 0.2444, 0.4271], ["O", "8b", 0.2312, 0.2399, 0.8573]], "relaxed_in": "r²SCAN", "starting_structure": "a calculated one from the Materials Project"}, "values": {"filled_shells": {"K 3p": {"electrons_per_atom": 6.0, "centre_eV": -11.31, "lower_mark_eV": -11.4, "upper_mark_eV": -11.0}, "V 3d": {"electrons_per_atom": 3.0, "centre_eV": -2.74, "lower_mark_eV": -4.0, "upper_mark_eV": -1.8}, "O 2p": {"electrons_per_atom": 4.9, "centre_eV": -1.69, "lower_mark_eV": -3.5, "upper_mark_eV": -0.3}}, "shares_within_0.3_eV_of_the_valence_band_top_percent": {"O 2p": 98, "the rest": 2}, "shares_within_0.3_eV_of_the_conduction_band_bottom_percent": {"V 3d": 71, "O 2p": 25, "the rest": 5}, "shares_of_the_highest_filled_state_percent": {"O 2p": 98, "the rest": 2}, "shares_of_the_lowest_empty_state_percent": {"V 3d": 71, "O 2p": 24, "the rest": 6}}, "ground_state": {"method": "r²SCAN", "program": "our DFT code", "energy_above_hull_meV_per_atom": 0, "magnetic_order": "none"}, "notes_on_the_results": {"notes": ["The highest energy at which K 3p holds most of the states is −10.99 eV, and the next band begins 6.70 eV above that."]}, "run_times": {"this_property": ["Our DFT code, r²SCAN single point with density of states (72 atoms, 3×3×3 k-mesh, 147-point k-mesh for the density of states): 9.3 min on 16 vCPUs (Intel Xeon)."]}}